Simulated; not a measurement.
{"property": "XPS core-level shifts at a defect", "host": "4H-SiC", "formula": "SiC", "space_group": "P6_3mc", "defect": "Au on a site of Si", "symbol": "Au_Si(-3)", "charge": -3, "series": ["Core-level shifts of the host's atoms around a guest on a site of Si in 4H-SiC"], "method": "Every value is calculated by DFT, and not measured, in the plane-wave PAW program VASP 6.6.1. The cell has 160 sites, on a lattice from r²SCAN in our DFT code, with one mean-value k-point, a cutoff of 410 eV and the PAW files Au, C and Si_GW. The start is the lowest state of this charge in an earlier search of many sites, shapes and spins, in r²SCAN and HSE06. Its relaxation is in the meta-GGA r²SCAN, as a closed shell. That state's bonds, charges and core levels are used to choose at most three atoms, within 5.5 Å of the defect. On that structure, r²SCAN, the screened hybrid HSE06 and the GGA PBEsol give each one's binding energy as the difference of two total energies (ΔSCF), without and with a whole core hole. Its electron leaves the cell, the valence electrons relax, and the atoms and the other core electrons are held. The hole has no spin, and there is no spin–orbit coupling. Such an energy holds a constant of the PAW file, so only its shift is given, from a reference in the same supercell. Our own code aligns each cell with the perfect one by its far atoms' core levels, and takes out the potential of a charged defect's images, as Kumagai and Oba's point charges (Phys. Rev. B 89, 195205) in the crystal's calculated static permittivity. Bader charges are from critic2, with the smooth valence density summed in the whole density's basins, so they can differ from all-electron ones. The warm-ups start from neutral atoms' density, which in a charged cell draws a harmless warning from VASP's mixer (BRMIX).", "definitions": "A positive shift is to a higher binding energy. It's that between two peaks of one sample, with one Fermi level, in the limit of few defects. A defect that moves the Fermi level also moves all the peaks together, which isn't counted. A charged defect's own potential is counted, with no screening by free carriers or by a nearby defect of the other sign. The initial-state part is from the Kohn–Sham core level in the ground state, and the screening part is the rest, which is negative where the electrons screen the hole better than at the reference. The final state is the one that an SCF with a closed shell reached, and there are no satellites, widths or intensities. Few atoms lie beside a dilute defect, so a shift doesn't show that its peak could be seen. A small v is a vacancy.", "lab_check": "This method missed its lab check, whose mark was a mean miss of 25%. On 36 shifts of a host's atom with one or two known bonds changed, r²SCAN's mean miss was 0.63 eV, or 56% of the measured shifts' mean size (59% in HSE06 and 52% in PBEsol). Of the 34 that were measured at 0.3 eV or more, it gave 33 the right sign and 1 almost no shift, but it gave the smaller shift of Si–H in silicon the wrong sign. All are lines of O, C, Si, Ge or As, so no metal's line was checked, and none was measured at a lone defect in a bulk crystal. They are of the same bond at a surface, at an interface or in a film, where its strain, screening and charge differ. Our shift was too large in 13 of the 14 where our defect was charged (mostly O–H), and too small in 15 of the 22 where it was neutral. On 6 shifts between two forms of a guest, mostly in heavily doped or implanted samples, r²SCAN's mean miss was 2.55 eV (89%), with every sign right. Most of that miss is from two shifts in SiO₂ between forms of opposite charge, which it made about 2.5 times too large.", "known_error": "In our tests in r²SCAN, a cell about twice as large moved 35 shifts at 16 charged defects by a mean 0.02 eV (1.5% of their mean size) and at most 0.08, and 12 shifts at 6 neutral ones by a mean 0.04 eV (6%) and at most 0.15, at a deep defect in silicon. A cutoff of 600 eV with harder PAW files for the light elements moved 20 shifts by a mean 0.01 eV (0.7%). Like atoms' core levels in the perfect cells differ by up to 0.04 eV, and mostly by under 0.01, so a shift of under 0.1 eV means little. Searching 47 defects again, with three times the random moves, found a state that was over 0.1 eV lower at 5 of their 154 stable charges (3%), all in oxides.", "notes": ["Au's own line isn't given, as this defect is the reference for Au's other forms in this crystal.", "In our tests on a few gas molecules, the frozen core of this PAW file for Si made Si 2p shifts about 10% larger than all-electron ΔSCF's in PySCF with bonds to F or Cl, and about 20% with bonds to O."], "lines": [{"line": "C 1s", "atom": "C5", "which": "the C whose bonds the defect changes most, or one of several such, which is on or near a site of its own, 2.2 Å from the nearest part of the defect", "neighbours_in_r²SCAN": "3 Si at 1.80 Å and 1 Au at 2.18 Å", "Bader_charge_in_r²SCAN_e": -2.48, "against": "the line of C on the same kind of site in the perfect crystal", "shift_eV": {"r²SCAN": -2.21, "HSE06": -2.25, "PBEsol": -2.06}, "shift_from_the_mean_line_of_all_its_sites_eV": {"r²SCAN": -2.23, "HSE06": -2.28, "PBEsol": -2.08}, "agreement_between_methods": "The three methods agree on the sign. They span 0.19 eV, or 9% of their mean size.", "parts_in_r²SCAN_eV": {"initial_state": -2.0, "screening": -0.21}, "alignment_and_images_included_in_r²SCAN_eV": -0.94, "reference_sites_in_r²SCAN": [{"is_this_atom's": true, "share": 0.5, "neighbours": "4 Si at 1.88 to 1.90 Å", "Bader_charge_e": -2.73, "shift_from_the_mean_eV": -0.03}, {"share": 0.5, "neighbours": "4 Si at 1.89 Å", "Bader_charge_e": -2.73, "shift_from_the_mean_eV": 0.03}]}, {"line": "Si 2p", "atom": "Si10", "which": "of the Si at and around the defect, the one with the largest initial-state shift, which is on or near a site of its own, 3.1 Å from the nearest part of the defect", "neighbours_in_r²SCAN": "4 C at 1.79 to 1.91 Å", "Bader_charge_in_r²SCAN_e": 2.74, "against": "the line of Si on the same kind of site in the perfect crystal", "shift_eV": {"r²SCAN": -1.45, "HSE06": -1.46, "PBEsol": -1.41}, "shift_from_the_mean_line_of_all_its_sites_eV": {"r²SCAN": -1.43, "HSE06": -1.44, "PBEsol": -1.39}, "agreement_between_methods": "The three methods agree on the sign. They span 0.05 eV, or 3% of their mean size.", "parts_in_r²SCAN_eV": {"initial_state": -1.42, "screening": -0.03}, "alignment_and_images_included_in_r²SCAN_eV": -0.9, "reference_sites_in_r²SCAN": [{"share": 0.5, "neighbours": "4 C at 1.88 to 1.89 Å", "Bader_charge_e": 2.74, "shift_from_the_mean_eV": -0.02}, {"is_this_atom's": true, "share": 0.5, "neighbours": "4 C at 1.89 to 1.90 Å", "Bader_charge_e": 2.73, "shift_from_the_mean_eV": 0.02}]}], "structure_in_r²SCAN": {"shape": "One Au lies on a 4-fold site of Si, with 4 C at 2.16 to 2.18 Å. The site of Si that holds Au is of kind 2 of 2, which has 4 C at 1.89 to 1.90 Å in the perfect crystal.", "largest_force_eV_per_Å": 0.03, "triplet_above_the_closed_shell_at_this_structure_and_k_point_eV": 1.48, "nearest_and_most_shifted_atoms": {"columns": "atom, x, y and z (Å from the defect's middle), Bader charge (e), and initial-state shift (eV; C 1s and Si 2p) from its own site in the perfect crystal, or for one of the defect's own atoms from its reference", "rows": ["Au1 0.000 0.000 0.000 -0.07 –", "C2 -1.764 -1.020 -0.710 -2.49 -2.09", "C3 0.021 2.042 -0.711 -2.49 -2.12", "C4 1.780 -1.004 -0.710 -2.49 -2.13", "C5 0.013 0.005 2.179 -2.48 -2.00", "Si6 -1.537 -0.887 -2.486 +2.75 -1.35", "Si7 -1.539 -2.644 0.007 +2.74 -1.41", "Si8 -1.500 2.667 0.005 +2.74 -1.41", "Si9 -3.062 -0.014 0.006 +2.74 -1.39", "Si10 1.563 -2.634 0.005 +2.74 -1.42", "Si11 1.562 -0.885 -2.486 +2.75 -1.36", "Si12 0.015 1.797 -2.487 +2.75 -1.37", "Si13 1.533 2.675 0.004 +2.74 -1.41", "Si14 3.085 -0.012 0.005 +2.74 -1.40", "Si15 -1.509 -0.873 2.554 +2.75 -1.33", "Si16 0.013 1.762 2.556 +2.75 -1.33"]}, "primitive_cell_Å": ["3.0779 0.0000 0.0000", "-1.5390 2.6655 0.0000", "0.0000 0.0000 10.0772"], "supercell_matrix": [[0, 4, 0], [2, -1, -1], [-5, -2, 0]], "nearest_image_Å": 12.3}, "run_times": ["r²SCAN relaxation in VASP, with core levels and a triplet's single point (160 atoms): 400 s on 16 vCPUs (AMD EPYC).", "r²SCAN relaxation of the perfect cell in VASP, with core levels and Bader charges (160 atoms): 369 s on 16 vCPUs (AMD EPYC).", "r²SCAN single point in VASP, and its Bader charges in critic2, 2 runs (160 atoms): 173 to 228 s each on 16 vCPUs (AMD EPYC, Intel Xeon).", "r²SCAN single points without a core hole and with each, in VASP, from a semilocal warm-up, 3 runs (160 atoms): 379 to 752 s each on 16 vCPUs (AMD EPYC, Intel Xeon).", "HSE06 single point without a core hole, in VASP, from a semilocal warm-up, 2 runs (160 atoms): 445 to 651 s each on 16 vCPUs (AMD EPYC).", "HSE06 single point with a core hole, in VASP, from a semilocal warm-up, 6 runs (160 atoms): 397 to 755 s each on 16 vCPUs (AMD EPYC, Intel Xeon).", "PBEsol single points without a core hole and with each, in VASP, from a semilocal warm-up, 3 runs (160 atoms): 191 to 344 s each on 16 vCPUs (AMD EPYC, Intel Xeon).", "PBEsol single point without a core hole, in VASP, from a semilocal warm-up (160 atoms): 72 s on 16 vCPUs (AMD EPYC)."]}